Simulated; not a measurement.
{"formula": "BaVN2", "space_group": "Cmce", "property": "electric field gradients and quadrupole couplings", "method": {"name": "r²SCAN", "program": "dft", "known_error": "In our tests on 74 crystals, 83 quadrupole couplings of various elements lay typically 10% from the measured ones, and within 25% four times in five, though small ones can be far off."}, "notes": ["The gradients are for atoms at rest. Vzz is the tensor's principal value of largest size. A coupling is the size of eQVzz/h, for the isotope's tabulated quadrupole moment Q (Stone, IAEA, INDC(NDS)-0833, 2021). A site's number counts its element's sites in the structure's order."], "caution": "Some of these results are doubtful; see the notes after them.", "structure": {"cell": {"a": 5.785, "b": 11.855, "c": 7.709}, "sites": [["Ba", "8f", 0, 0.1692, 0.0701], ["V", "8f", 0, 0.0549, 0.642], ["N", "8e", 0.25, 0.3838, 0.25], ["N", "8f", 0, 0.1032, 0.412]], "relaxed_in": "r²SCAN", "starting_structure": "a calculated one from the Materials Project"}, "values": {"sites": {"Ba": {"Vzz_1e21_V_per_m2": -13.8, "asymmetry": 0.27, "isotope": "137Ba", "quadrupole_coupling_size_MHz": 78.7, "highest_NQR_line_MHz": 39.8}, "V": {"Vzz_1e21_V_per_m2": -5.99, "asymmetry": 0.86, "Vzz_axis": "at 53° to its shortest bond (to N)", "isotope": "51V", "quadrupole_coupling_size_MHz": 7.53, "highest_NQR_line_MHz": 1.49}, "N1": {"Vzz_1e21_V_per_m2": -2.7, "asymmetry": 0.11, "isotope": "14N", "quadrupole_coupling_size_MHz": 1.33, "highest_NQR_line_MHz": 1.03}, "N2": {"Vzz_1e21_V_per_m2": 2.01, "asymmetry": 0.95, "isotope": "14N", "quadrupole_coupling_size_MHz": 0.991, "highest_NQR_line_MHz": 0.98}}}, "ground_state": {"method": "r²SCAN", "program": "dft", "energy_above_hull_meV_per_atom": 25, "magnetic_order": "none"}, "notes_on_the_results": {"notes": ["By Löwdin's projections, V's d orbitals hold 3.61 electrons, and dxy + dx²−y² − (dxz + dyz)/2 − dz² is −0.08, with z along the axis of Vzz. These counts move charge from anions to cations, so they compare only between sites with like neighbours, and to about 0.03 electron. A positive imbalance makes Vzz more positive, but uneven p orbitals, which aren't counted, often outweigh it.", "Where the asymmetry is near 1, Vzz's sign and axis say little.", "The remaining notes are on the crystal's structure and ground state.", "In r²SCAN, a gap as narrow as this crystal's is often half the real one, or less."]}, "run_times": {"this_property": ["r²SCAN single point with electric field gradients (16 atoms, 160 k-points): 15 s on 4 vCPUs (AMD EPYC).", "r²SCAN single point (16 atoms, 160 k-points): 58 s on 4 vCPUs (Intel Xeon).", "Together these used 4.9 vCPU-minutes."]}}